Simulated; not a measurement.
{"formula": "Ni3In2Se2", "space_group": "R-3m", "property": "vacancy", "of": {"defect": "Se vacancy", "charge": 0}, "method": {"name": "r²SCAN supercell, relaxed in a fixed cell", "program": "dft", "known_error": "In 25 pure metals the vacancy's energy was 0.3 eV from the measured one on average and up to 1.1 eV off; no alloy or metallic compound was checked, and of magnetic compounds only two oxides, whose O vacancies were 0.3 and 0.9 eV too high."}, "notes": ["It is in a supercell of 56 atoms that repeats every 10.8 Å.", "In the compound the chemical potential of Se is at most its element's, and wherever it is lower, the vacancy costs less by as much."], "caution": "Some of these results are doubtful; see the notes after them.", "structure": {"cell": {"a": 5.421, "c": 14.148}, "sites": [["Ni", "9d", 0.5, 0, 0.5], ["In", "3a", 0, 0, 0], ["In", "3b", 0, 0, 0.5], ["Se", "6c", 0, 0, 0.2825]], "relaxed_in": "r²SCAN", "starting_structure": "a calculated one from the Materials Project"}, "values": {"formation_energy_with_its_atom_put_in_its_element_eV": 2.32, "the_same_with_no_atom_moved_eV": 2.59, "element_as": "trigonal Se (space group P3_121)", "change_of_net_moment_muB": null}, "ground_state": {"method": "r²SCAN", "program": "dft", "energy_above_hull_meV_per_atom": 27, "magnetic_order": "none"}, "notes_on_the_results": {"notes": ["Relaxing moves the nearest atoms: 3 Ni by 0.07 Å inwards.", "A learned potential (PET-OMat) gave DFT its first guess, and found no other low minimum by pushing the atoms around this vacancy.", "It came out with a moment of 3.7 μB, which isn't settled, since r²SCAN gives false moments to some non-magnetic metals."]}, "run_times": {"this_property": ["The learned potential PET-OMat, relaxations of a supercell with a vacancy (55 atoms, 1 defect position): 38 s on 16 vCPUs (AMD EPYC).", "r²SCAN relaxation in a fixed cell, 3 runs (16 k-points): from 65 s (56 atoms, 4 steps) to 94 s (55 atoms, spin-polarised, 5 steps) on 16 vCPUs (Intel Xeon), summing to 3.8 min.", "r²SCAN single point, 6 runs (55 atoms, spin-polarised): from 22 s (16 k-points) to 10 min (162 k-points) on 16 vCPUs, summing to 15 min.", "r²SCAN single point, 2 runs (7 atoms): 8 s (128 k-points) and 27 s (1,296 k-points) on 4 vCPUs (Intel Xeon).", "Together these used 5.3 vCPU-hours.", "Its runs, timed or not, include those on the perfect crystal, but not any shared ones behind its element's energy."]}}